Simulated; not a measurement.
{"formula": "KMo3O6(PO4)2", "space_group": "P2_1/m", "property": "effective masses", "method": {"name": "r²SCAN+U without spin–orbit coupling or phonons, as the bare bands' conductivity masses, averaged over each edge's carriers at 300 K", "program": "The DFT code and BoltzTraP2 26.3.1"}, "notes": ["A carrier's mass is the harmonic mean over directions.", "The distance to the next band is the least at one k-point, among the states within 0.1 eV of the edge.", "A density-of-states mass is that of one band with both spins which would hold as many carriers.", "The moments are held in their order, which a real crystal may have lost at 300 K. Another order, even of nearly the same energy, can halve or double a heavy mass.", "Values are capped at 50 mₑ. A heavier mass is only rough, and the interpolation's noise can make it far too light.", "These masses can depend strongly on the U, and with the same U two codes differed by a quarter in one of our tests. Real carriers in such a crystal may hop as small polarons, which are left out.", "Coordinates of k are in the reciprocal axes of the conventional cell.", "The remaining notes are on the crystal's structure and ground state.", "The gap in r²SCAN+U may be too narrow, but a U on Mo or W can also open a gap in a crystal that is really a metal.", "r²SCAN+U can choose the wrong magnetic order, or give one to a crystal that really has none.", "A U can give moments to a compound with one d electron that really has none, as it does the metal SrVO₃, and VO₂, whose ions really pair."], "caution": "Some of these results are doubtful; see the notes after them.", "structure": {"cell": {"a": 8.719, "b": 6.411, "c": 10.644, "beta": 111.52}, "sites": [["K", "2e", 0.0133, 0.25, 0.2485], ["Mo", "2e", 0.3405, 0.25, 0.8781], ["Mo", "2e", 0.7339, 0.25, 0.5084], ["Mo", "2e", 0.747, 0.25, 0.83], ["P", "2e", 0.3538, 0.25, 0.5634], ["P", "2e", 0.3887, 0.25, 0.1992], ["O", "2e", 0.2902, 0.25, 0.6796], ["O", "2e", 0.4517, 0.25, 0.0821], ["O", "2e", 0.5356, 0.25, 0.3323], ["O", "2e", 0.5419, 0.25, 0.6154], ["O", "2e", 0.5675, 0.25, 0.8853], ["O", "2e", 0.8494, 0.25, 0.7047], ["O", "2e", 0.888, 0.25, 0.4508], ["O", "2e", 0.9131, 0.25, 0.9733], ["O", "4f", 0.2255, 0.0344, 0.872], ["O", "4f", 0.2769, 0.0601, 0.1895], ["O", "4f", 0.2832, 0.0605, 0.4724]], "relaxed_in": "r²SCAN+U (U = 2.7 eV on Mo)", "starting_structure": "a measured one from the Crystallography Open Database"}, "values": {"electron_mass_mₑ": 8.1, "electron_masses_by_direction_mₑ": {"along b": 2.8, "at 11° from [10−1]": "over 50", "along [101]": "over 50"}, "electron_density_of_states_mass_mₑ": 9.3, "effective_density_of_conduction_states_at_300_K_per_cm3": 7.1e+20, "conduction_bottom_at": "zone-boundary point k = (0, 0.5, 0)", "distance_to_the_next_conduction_band_of_its_spin_eV": 0.0, "distance_to_the_conduction_bottom_of_the_other_spin_eV": 0.08, "hole_mass_mₑ": 5.8, "hole_masses_by_direction_mₑ": {"along b": 1.9, "at 2° from c": "over 50", "at 2° from the normal to the bc plane": "over 50"}, "hole_density_of_states_mass_mₑ": 7.7, "effective_density_of_valence_states_at_300_K_per_cm3": 5.3e+20, "valence_top_at": "zone-boundary point k = (0, 0, 0.5)", "distance_to_the_next_valence_band_of_its_spin_eV": 0.0, "distance_to_the_valence_top_of_the_other_spin_eV": 1.14}, "ground_state": {"method": "r²SCAN+U", "program": "dft", "energy_above_hull_meV_per_atom": 0, "magnetic_order": "ferromagnetic", "kind_of_order_is_decided_in_this_method": false}, "notes_on_the_results": {"notes": ["Electrons, whose edge lies at the zone-boundary point k = (0, 0.5, 0): 2.80 mₑ along b, 150 at 11° from [10−1] and 220 along [101], with a harmonic mean of 8.15. Their density-of-states mass, that of one band with both spins which would hold as many carriers as all their valleys do, is 9.28 mₑ. Two bands of one spin meet at the edge. The other spin's edge lies about 0.08 eV higher.", "Holes, whose edge lies at the zone-boundary point k = (0, 0, 0.5): 1.94 mₑ along b, 160 at 2° from c and 3900 at 2° from the normal to the bc plane, with a harmonic mean of 5.76. Their density-of-states mass, that of one band with both spins which would hold as many carriers as all their valleys do, is 7.69 mₑ. Two bands of one spin meet at the edge. The other spin's edge lies about 1.14 eV lower.", "HSE06 puts the conduction bottom at zone-boundary point k = (0.5, 0.5, 0), so the electrons' masses may differ from these.", "HSE06 puts the valence top at zone-boundary point k = (0.5, 0, 0), so the holes' masses may differ from these.", "The remaining notes are on the crystal's structure and ground state.", "The magnetic order is undecided, since the lowest states are too close to rank with confidence.", "The gap depends on the order: in r²SCAN+U and on the same k-points, another state, with opposed spins and no net moment, has a gap that is 0.14 eV wider."], "on_the_method": {"known_error": "We have no test on magnets or on bands as narrow as its electrons' and holes', whose masses depend strongly on the functional and the U, and whose real carriers often hop as small polarons."}}, "run_times": {"this_property": ["r²SCAN+U single point with band energies, 6 runs (40 atoms, 80 k-points, spin-polarised): from 39 s (bands at 2 k-points) to 3.6 min (bands at 320 k-points) on 16 vCPUs (AMD EPYC), summing to 12 min.", "BoltzTraP2, band interpolation and Boltzmann transport (40 atoms, 8 bands, 462 irreducible k-points): 4 s on 4 vCPUs (Intel Xeon).", "Together these used 3.2 vCPU-hours."]}}